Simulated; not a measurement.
{"formula": "BP", "crystal": "BP", "space_group": "F-43m", "property": "how much a point defect lowers the lattice thermal conductivity", "of": {"defect": "Y on B's site", "site": "4a (0, 0, 0)", "charge": 2, "unpaired_electrons": 0, "guest's_distance_from_that_site_in_r²SCAN_Å": 0.74, "masses_amu": {"Y": 88.9, "B": 10.8}, "1e20_per_cm3_as_percent_of_the_atoms": 0.12}, "series": ["Defects on B's site in BP, at a charge of +2, as scatterers of heat", "Y on B's site in BP, at each charge, as a scatterer of heat", "Y on B's site in different crystals, at a charge of +2, as a scatterer of heat"], "method": {"programs": "VASP 6.6.1 for the forces, phono3py 4.13 for three-phonon scattering and the Boltzmann equation, FourPhonon 1.3 for four-phonon scattering, and our own scripts for the sum over the three lowest branches, isotope scattering (by Tamura's formula), relaxations, force constants and T-matrix", "steps": ["The defect's spin and starting structure were taken from a separate search of ours in VASP, among several structures.", "It was relaxed in r²SCAN in supercells of 64 and 216 sites, and from r²SCAN's structure in HSE06 and in PBEsol in 64, each at that method's own lattice constants, in a uniform background charge. Since one k-point can distort a defect in the small supercell, r²SCAN relaxed it there with 4 symmetric ones, and the force that one alone then leaves was taken out of the other two methods' relaxations. Its distances and stretching constants are given for the large supercell in r²SCAN, and for the small one in the other two.", "In each of those, force constants were calculated for the guest and its first neighbours, and for any far-moved or spin-bearing atoms and their neighbours, by moves of ±0.02 Å, with symmetry used for equivalent atoms. HSE06 and PBEsol take the change from the small supercell to the large one from r²SCAN. Further out, to about 9 Å, the change in the force constants comes from the defect's strain and the pure crystal's third-order constants.", "Each phonon's rate of scattering is the T-matrix's, which holds to all orders for one defect in an endless crystal (after Mingo and others, 2010). It's averaged over the defect's orientations, multiplied by the concentration, and added to the phonon's other rates. A rate that is given for a frequency is a weighted mean over the phonons within about 12% of it, each scaled to it as the fourth power (or within about 20% and as the square, for the pure crystal's). So near a sharp resonance it can be far from the rate at that very frequency. Mass and bonds interfere, so their separate parts don't add up to the whole. A resonance here is a frequency at which one scattering channel's phase shift rises through an odd multiple of π/2, where that channel scatters as strongly as it can. It may be sharp or very broad, and is counted only if the shift goes on by at least 0.1π before it falls back. The shifts are found with the crystal's spectrum smoothed over about 0.2% of its highest frequency, so a resonance that needs a sharper feature of that spectrum, such as a flat band's edge, isn't counted. In 200 tests on coarser grids of frequencies and wavevectors, 96% gave the same result within 3%. In the others the lowest resonance moved by up to 60%, or was found on only one grid.", "The pure crystal was relaxed in each method, at 0 K and with no thermal expansion. HSE06's was relaxed in r²SCAN with the hybrid's change in the forces and stress added, as found in a supercell of 64 atoms.", "Its harmonic force constants come from moving each atom by ±0.02 Å, in r²SCAN in a supercell of 216 atoms. HSE06's and PBEsol's are those, plus the method's own difference from r²SCAN in 64 atoms. Each supercell has one k-point, away from Γ, and a cutoff of 420 eV. The dipoles' long-range part has VASP's Born charges in PBEsol, and the electronic permittivity in r²SCAN from our DFT code.", "Its third- and fourth-order constants were fitted to the forces in small, randomly shaken supercells, in r²SCAN and in PBEsol. HSE06 has no fit of its own. It takes r²SCAN's, with the third order multiplied by 1.04, the ratio of the two methods' cubic forces in one shaken supercell.", "The conductivity is the lattice's alone, with three-phonon, four-phonon and natural isotope scattering, and is a mean over directions unless one is named. Relaxation times were summed over a mesh of 29,791 wavevectors, except in the three lowest branches, which our own script summed over 6,000 distinct ones that crowd towards Γ. There the three- and four-phonon rates are interpolated, with the three-phonon ones near Γ calculated on meshes two and four times as fine. For longer waves than were calculated, both are taken to fall as the square of the frequency. What the full solution of the Boltzmann equation adds to the relaxation times' result was taken from a mesh of 9,261 wavevectors, and the tunnelling between branches was added."], "known_error": "This method missed our pass mark against measurements at 300 K. For 11 impurities that give few free carriers, r²SCAN's added thermal resistivity is typically off by a factor of 1.6, either way, where the mark was 1.5. The worst three are off by 2.5 to 3, and the conductivity itself typically by 22%. Of 21 pairs of their samples that differ clearly, 15 are in the right order. A twelfth impurity gave no result. It's much worse for dopants that give free carriers. For five in Si, 3C-SiC and GaN, the measured added resistivity is typically four times r²SCAN's, and can be far more, probably because the carriers' own scattering is left out. So these values aren't those of a crystal with that many free carriers. The change in the force constants is cut off beyond the nearest atoms, in every method alike. Against r²SCAN's own forces for a frozen sound wave, on ten dopants, that put the bonds' part of the scattering off by about 10% in the middle of the acoustic band, and by a typical factor of 1.5 (2.7 at worst) at the lowest frequencies tested, either way. Against published calculations of 12 defects, r²SCAN's added resistivity is within 40% for nine. For three shallow dopants it's about two to four times smaller than theirs, which we haven't explained."}, "results": {"r²SCAN": {"mean_conductivity_at_300_K_without_free_carriers_W_per_m_K": {"pure": 452, "1e17 per cm³": 446, "1e18 per cm³": 411, "1e19 per cm³": 277, "1e20 per cm³": 98.3, "1e21 per cm³": 24.5}, "defects_per_cm3_that_lower_it_by": {"a tenth": 1.2e+18, "half": 1.8e+19}, "with_1e20_defects_per_cm3": {"fall_at_300_K_percent": 78, "added_thermal_resistivity_at_300_K_m_K_per_kW": 8.0, "conductivity_at_300_K_with_part_of_the_scattering_W_per_m_K": {"the change of mass alone": 147, "the change of the bonds alone": 112}, "other_conductivities_W_per_m_K": {"at 200 K": {"pure": 903, "with_defects": 130}, "at 400 K": {"pure": 297, "with_defects": 82.2}, "at 600 K": {"pure": 177, "with_defects": 64.5}, "with boundaries that limit free paths to 20 nm, at 300 K": {"pure": 34.1, "with_defects": 23.1}, "with boundaries that limit free paths to 100 nm, at 300 K": {"pure": 105, "with_defects": 44.4}, "with boundaries that limit free paths to 1000 nm, at 300 K": {"pure": 272, "with_defects": 64.8}}, "below_which_half_of_the_heat_is_carried_by_relaxation_times_at_300_K": {"frequency_THz": {"pure": 5.7}, "free_path_nm": {"pure": 540}}, "mean_scattering_rates_of_phonons_at_300_K_per_ns": {"1.5 THz": {"by_their_mass_alone": 0.25, "in_the_pure_crystal": 2.3}, "2 THz": {"by_their_mass_alone": 0.92, "in_the_pure_crystal": 4.8}, "3 THz": {"by_their_mass_alone": 7.4, "in_the_pure_crystal": 7.2}, "4 THz": {"by_their_mass_alone": 58, "in_the_pure_crystal": 6.8}, "6 THz": {"in_the_pure_crystal": 15}, "8 THz": {"by_their_mass_alone": 81, "in_the_pure_crystal": 36}}}, "lowest_resonance": {"frequency_THz": 0.9}, "the_guest's_neighbours": [{"to": "2 P", "distance_Å": 2.42, "stretching_constant_eV_per_Å2": 14.1}, {"to": "1 P", "distance_Å": 2.54, "stretching_constant_eV_per_Å2": 11.2}, {"to": "1 P", "distance_Å": 2.65, "stretching_constant_eV_per_Å2": 8.2}], "B's_neighbours_in_the_pure_crystal": [{"to": "4 P", "distance_Å": 1.96, "stretching_constant_eV_per_Å2": 9.3}], "principal_stiffnesses_against_moving_that_atom_alone_eV_per_Å2": {"Y": [6.2, 15.4, 27.9], "B in the pure crystal": [19.9, 19.9, 19.9]}}, "HSE06": {"no_result": "In r²SCAN, its distortion in the large supercell is much like that in the small one, but turned or mirrored. So the force constants that HSE06 takes from r²SCAN don't fit its own, and no values are given."}, "PBEsol": {"no_result": "Relaxed in PBEsol with one k-point, it left r²SCAN's structure, so it was relaxed again with 4 symmetric ones. Its force constants, which have one k-point, then leave a distortion unstable, along which it gains under 1 meV with the symmetric ones. This defect's state depends on the k-points, so that may be the single one's doing, or a real distortion that the symmetric ones hide. Either way, no harmonic scattering rates can be given."}}, "structure": {"host": {"cell_in_Å": {"r²SCAN": {"a": 4.532}, "HSE06": {"a": 4.516}, "PBEsol": {"a": 4.521}}, "sites_in_r²SCAN": [["B", "4a", 0.0, 0.0, 0.0], ["P", "4c", 0.25, 0.25, 0.25]], "starting_structure": "a measured one from the Crystallography Open Database"}, "the_guest's_place_in_r²SCAN_as_fractions_of_the_cell": [0.968, 0.157, 0.032], "nearby_atoms_in_r²SCAN_in_Å_from_the_guest_with_x_along_a_and_y_in_the_plane_of_a_and_b": [["Y", 0.0, 0.0, 0.0], ["P", 1.77, 0.75, 1.46], ["P", -1.46, 0.75, -1.77], ["P", -1.09, -2.02, 1.09], ["P", 1.32, -1.89, -1.32], ["B", -2.2, 1.6, -0.18], ["B", 0.18, 1.6, 2.2], ["B", 2.47, 1.58, -0.13], ["B", 0.13, 1.58, -2.47], ["P", -0.97, 2.7, 0.97], ["B", -2.13, -0.74, 2.13], ["P", 1.26, 2.7, -1.26], ["P", -3.27, 0.4, 0.98], ["P", -0.98, 0.4, 3.27], ["B", -2.23, -0.8, -2.51], ["B", 2.51, -0.8, 2.23], ["B", 2.43, -0.72, -2.43]]}, "notes": {"on all the methods": ["These values are for this defect alone, spread at random, with no clusters or precipitates. The higher concentrations may be far more than the crystal can dissolve.", "A charged defect comes with free carriers or with other defects that balance its charge, and their own scattering is left out, as is any heat that carriers conduct. For a shallow dopant, the free carriers can scatter more than the dopant does.", "In r²SCAN the guest has moved 0.7 Å off the site of the B that it replaces, so it isn't a plain substitution.", "Spin–orbit coupling is left out.", "In r²SCAN, the added resistivity at 1e20 per cm³ changes by 0.35% without the finest mesh of wavevectors, by relaxation times.", "The pure crystal's own force constants and scattering rates were calculated once beforehand, in 77 core-hours, which the runs below leave out.", "VASP prints its BRMIX warning once in a charged cell's first, rough run, since that starts from neutral atoms' density. That one is harmless."], "on r²SCAN": ["The guest is held so loosely that it would move by 0.28 Å (root mean square) along its softest direction at 300 K, against 0.05 Å in the pure crystal. Harmonic force constants describe that poorly, so these values are rough.", "Its highest filled level lies only 0.32 eV below the lowest empty one of that spin. The force constants are sensitive to that gap, and phonons may also scatter by exciting the electrons, which is left out.", "In the large supercell it relaxed to roughly a turned or mirrored copy of its structure in the small one, with an atom 0.63 Å away from its place there. So only the large supercell's force constants are used."]}, "run_times": ["r²SCAN relaxation in VASP, 2 runs (64 atoms): 74 to 531 s each on 32 vCPUs (Intel Xeon).", "r²SCAN relaxation in VASP, 4 runs (64 to 216 atoms): 72 to 1,595 s each on 16 vCPUs (AMD EPYC, Intel Xeon).", "r²SCAN force constants in VASP, 9 runs (64 to 216 atoms): 706 to 2,214 s each on 16 vCPUs (AMD EPYC, Intel Xeon).", "the change in the force constants, and the supercell's stability, 8 runs: 1 to 3 s each on 4 vCPUs (AMD EPYC, Intel Xeon).", "the T-matrix, and the Boltzmann equation in phono3py: 355 s on 16 vCPUs (Intel Xeon).", "the scattering's phase shifts, for any resonances: 68 s on 16 vCPUs (AMD EPYC).", "HSE06 relaxation in VASP, 3 runs (64 atoms): 234 to 1,540 s each on 16 vCPUs (AMD EPYC, Intel Xeon).", "HSE06 force constants in VASP, 2 runs (64 atoms): 1,894 to 1,947 s each on 16 vCPUs (AMD EPYC, Intel Xeon).", "PBEsol relaxation in VASP, 7 runs (64 atoms): 23 to 217 s each on 16 vCPUs (AMD EPYC, Intel Xeon).", "PBEsol force constants in VASP, 3 runs (64 atoms): 230 to 1,004 s each on 16 vCPUs (AMD EPYC, Intel Xeon).", "PBEsol relaxation in VASP, 4 runs (64 atoms): 66 to 426 s each on 32 vCPUs (AMD EPYC, Intel Xeon)."]}